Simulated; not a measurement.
{"formula": "Fe3Pt5", "space_group": "C2/c", "property": "relaxed structure and formation energy", "method": {"name": "r²SCAN", "program": "our DFT code", "known_error": "On magnetic metals in our tests, it missed measured formation enthalpies by 0.08 eV per atom and volumes by 2% on average. Its competing phases and elements may have used any of our builds. Put on one zero, their energies agreed within 0.13 meV per atom in nine of ten, but about one magnetic run in fifty ended in another state."}, "notes": ["A learned potential took the relaxation's first steps, and DFT finished it. No distortion of lower symmetry was looked for, except any that an order of spins or orbitals brings, so the crystal may be unstable against one.", "The values with spin–orbit coupling rest on a further run, with no atom moved and the spins started along c. All the others leave it out. In our tests on six compounds, our DFT code and VASP differed by 0.01 eV per atom on average in the coupling's effect on the formation energy.", "The hull is built from a list of measured and predicted phases of these elements, in the same method. Most of those were relaxed by a learned potential and then loosely by DFT, which in a few left the potential's cell as it was.", "In our tests the cohesive energies of 22 transition metals missed by 0.4 eV per atom on average, and a compound carries its elements' errors in proportion.", "The states at the Fermi level are averaged over about 0.1 eV.", "A label such as Fe1 counts that element's sites, in the structure's order.", "The formation energy is relative to ferromagnetic bcc Fe and fcc Pt.", "r²SCAN puts the magnetic metals Cr, Fe and Co too low in energy beside many of their compounds, so one that has been made can seem unstable, most of all where that element is among its competing phases. In our tests, the formation energies of CoSb, Co₂P, Zr₂Co, HfCo₂, FeGe, FeSi and Cr₃Si lay about 0.1 to 0.2 eV per atom above measured ones, but those of Pt's alloys with Cr or Fe (CrPt₃, FePt, FePt₃ and Fe₃Pt) lay about as far below.", "r²SCAN can give a metal moments that are too large, or that the real one lacks, and can choose the wrong order."], "values": {"formation_energy_eV_per_atom": -0.277, "energy_above_hull_meV_per_atom": 42, "cohesive_energy_eV_per_atom": 5.58, "band_gap_eV": 0.0, "states_at_fermi_level_per_eV_per_atom": 0.5, "unenhanced_sommerfeld_coefficient_mJ_per_K2_per_mol_of_atoms": 1.19, "density_g_per_cm3": 16.5, "volume_Å3_per_atom": 14.38, "magnetic_order": "ferromagnetic", "kind_of_order_is_decided_in_this_method": true, "net_moment_μB_per_formula_unit": 11.72, "formation_energy_with_spin_orbit_eV_per_atom": -0.259, "band_gap_with_spin_orbit_eV": 0.0, "states_at_fermi_level_with_spin_orbit_per_eV_per_atom": 0.52, "dimensions_of_bonding": 3, "is_polar": false, "nearest_neighbours_Å": {"Fe–Pt": 2.62}, "neighbours": {"Fe1": "8 Pt (2 at 2.62, 2 at 2.63 and 4 at 2.68 Å) and 4 Fe (2 at 2.65 and 2 at 2.90 Å) [anticuboctahedron]", "Fe2": "9 Pt at 2.64 to 2.83 Å and 3 Fe (1 at 2.73, 1 at 2.86 and 1 at 2.90 Å) [anticuboctahedron]", "Pt1": "4 Fe at 2.67 Å and 8 Pt at 2.70 to 2.83 Å [anticuboctahedron]", "Pt2": "6 Fe at 2.63 to 2.83 Å and 6 Pt at 2.71 to 2.94 Å [anticuboctahedron]", "Pt3": "5 Fe at 2.62 to 2.81 Å and 7 Pt at 2.71 to 2.83 Å [anticuboctahedron]"}, "lowest_mixture_of_other_formulas": [{"formula": "FePt", "space_group": "P4/mmm", "share_of_atoms": 0.5, "formation_energy_eV_per_atom": -0.341, "structure_is_from": "the Materials Project"}, {"formula": "FePt3", "space_group": "Pm-3m", "share_of_atoms": 0.5, "formation_energy_eV_per_atom": -0.297, "structure_is_from": "the Materials Project"}], "energy_above_that_mixture_meV_per_atom": 42}, "structure": {"cell": {"a": 10.469, "b": 9.508, "c": 5.193, "beta": 117.13}, "sites": [["Fe", "4e", 0, 0.0288, 0.25], ["Fe", "8f", 0.1221, 0.2979, 0.507], ["Pt", "4e", 0, 0.539, 0.25], ["Pt", "8f", 0.1217, 0.2045, 0.0237], ["Pt", "8f", 0.2408, 0.0504, 0.7274]], "relaxed_in": "r²SCAN", "before_relaxation": {"source": "a calculated one from the Alexandria database", "space_group": "C2/c", "cell": {"a": 10.495, "b": 9.561, "c": 5.23, "beta": 117.11}, "sites": [["Fe", "4e", 0, 0.032, 0.25], ["Fe", "8f", 0.1226, 0.2963, 0.5061], ["Pt", "4e", 0, 0.5396, 0.25], ["Pt", "8f", 0.1217, 0.2044, 0.0214], ["Pt", "8f", 0.2414, 0.0491, 0.7305]]}}, "notes_on_the_results": {"notes": ["Another structure of this formula, one from Alexandria in space group Cmmm, lies 41 meV per atom below the crystal. That structure has a formation energy of −0.318 eV per atom and 14.3 Å³ per atom, and is listed with 8 atoms in its primitive cell. On its own mesh of k-points, that structure's gap is zero in r²SCAN."]}, "run_times": {"relaxation_and_ground_state": ["The learned potential PET-OMat, first guess at the structure, which DFT may not use (16 atoms): 16 s on 4 vCPUs (Intel Xeon).", "Our DFT code, r²SCAN single point (16 atoms, 45 k-points, spin-polarised): 28 s on 4 vCPUs (Intel Xeon).", "Our DFT code, r²SCAN single point, 17 runs: from 15 s (16 atoms, 245 k-points, light settings) to 1.9 min (16 atoms, 245 k-points, spin-polarised, light settings) on 16 vCPUs (Intel Xeon), summing to 15 min.", "Our DFT code, r²SCAN relaxation, 4 runs (spin-polarised): from 65 s (16 atoms, 175 k-points, 6 steps) to 3.0 min (32 atoms, 90 k-points, 6 steps) on 16 vCPUs (Intel Xeon), summing to 9.6 min.", "Our DFT code, r²SCAN single point with band energies, 2 runs (16 atoms, 486 k-points, spin-polarised): 98 s (bands at 144 k-points) and 1.9 min (bands at 143 k-points) on 16 vCPUs (Intel Xeon).", "Our DFT code, r²SCAN single point with density of states (16 atoms, 90 k-points, 720-point k-mesh for the density of states, spin-polarised): 73 s on 16 vCPUs (Intel Xeon).", "Our DFT code, r²SCAN+SOC single point with density of states (16 atoms, 90 k-points, 720-point k-mesh for the density of states): 3.7 min on 16 vCPUs (Intel Xeon).", "Together these used 8.9 vCPU-hours."]}}